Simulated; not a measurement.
{"formula": "Bi3O4F", "space_group": "R-3m", "property": "effective masses", "method": {"name": "r²SCAN without spin–orbit coupling or phonons, as the bare bands' conductivity masses, averaged over each edge's carriers at 300 K", "program": "The DFT code and BoltzTraP2 26.3.1", "known_error": "Without spin–orbit coupling, masses in compounds of Tl, Pb, Bi, Po or At can be far off, and in our tests on two lead chalcogenides were about four times the measured ones or more."}, "notes": ["A carrier's mass is the harmonic mean over directions.", "The distance to the next band is the least at one k-point, among the states within 0.1 eV of the edge.", "Spin–orbit coupling on its heavy atoms can change the masses markedly.", "Coordinates of k are in the reciprocal axes of the conventional cell.", "The remaining notes are on the crystal's structure and ground state.", "With spin–orbit coupling a gap in r²SCAN is usually too narrow, so it needn't be nearer the real one than the gap without."], "caution": "The crystal's structure or ground state is in some doubt; see the notes after the results.", "values": {"electron_mass_mₑ": 0.53, "electron_masses_by_direction_mₑ": {"in the ab plane": 0.61, "along c": 0.42}, "electron_density_of_states_mass_mₑ": 2.5, "effective_density_of_conduction_states_at_300_K_per_cm3": 9.9e+19, "conduction_bottom_at": "near k = (0.42, 0, 0.75)", "distance_to_the_next_conduction_band_eV": 1.12, "hole_mass_mₑ": 2.5, "hole_masses_by_direction_mₑ": {"in the ab plane": 2.2, "along c": 3.4}, "hole_density_of_states_mass_mₑ": 4.2, "effective_density_of_valence_states_at_300_K_per_cm3": 2.2e+20, "valence_top_at": "Γ", "distance_to_the_next_valence_band_eV": 0.4}, "structure": {"cell": {"a": 3.927, "c": 28.247}, "sites": [["Bi", "3a", 0, 0, 0], ["Bi", "6c", 0, 0, 0.2249], ["O", "6c", 0, 0, 0.0931], ["O", "6c", 0, 0, 0.3], ["F", "3b", 0, 0, 0.5]], "relaxed_in": "r²SCAN", "starting_structure": "a calculated one from the Alexandria database"}, "ground_state": {"method": "r²SCAN", "program": "dft", "energy_above_hull_meV_per_atom": 32, "magnetic_order": "none"}, "notes_on_the_results": {"notes": ["The conduction band comes within 0.02 eV of its bottom at the zone-boundary point k = (0.5, 0, 0.5) too.", "The remaining notes are on the crystal's structure and ground state.", "Another structure of this formula, one from the Materials Project in space group P2/c, lies 18 meV per atom below the crystal.", "Without spin–orbit coupling, a wide gap in r²SCAN of an oxide of Bi is typically within about 10% of the measured edge of absorption."]}, "run_times": {"this_property": ["r²SCAN single point with band energies, 3 runs (8 atoms, 100 k-points): from 5 s (bands at 1 k-point) to 10 s (bands at 147 k-points) on 4 vCPUs (AMD EPYC), summing to 24 s.", "r²SCAN single point with band energies, 4 runs (8 atoms, 100 k-points): from 7 s (bands at 259 k-points) to 11 s (bands at 320 k-points) on 16 vCPUs (AMD EPYC), summing to 38 s.", "BoltzTraP2, band interpolation and Boltzmann transport (8 atoms, 3 bands, 718 irreducible k-points): 39 s on 4 vCPUs (AMD EPYC).", "Together these used 14 vCPU-minutes."]}}